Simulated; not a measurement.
{"formula": "GaMo4Te4Se4", "space_group": "F-43m", "property": "a calculation that gave no result", "of": {"calculation": "a fit to the energies of spin orders", "settings": {"transition": "Curie"}}, "method": {"name": "a fit to the energies of spin orders, for the crystal as relaxed in r²SCAN", "program": "The DFT code for the ground state"}, "notes": ["The remaining notes are on the crystal's structure and ground state.", "r²SCAN can choose the wrong magnetic order, or give one to a crystal that really has none."], "caution": "The crystal's structure or ground state is in some doubt; see the notes after the results.", "structure": {"cell": {"a": 10.74}, "sites": [["Ga", "4a", 0, 0, 0], ["Mo", "16e", 0.405, 0.405, 0.405], ["Te", "16e", 0.1372, 0.1372, 0.1372], ["Se", "16e", 0.6304, 0.6304, 0.6304]], "relaxed_in": "r²SCAN", "starting_structure": "a calculated one from the Materials Project"}, "ground_state": {"method": "r²SCAN", "program": "dft", "energy_above_hull_meV_per_atom": 0, "magnetic_order": "ferromagnetic", "kind_of_order_is_decided_in_this_method": false}, "notes_on_the_results": {"notes": ["The calculation in r²SCAN gave no ordering temperature. The couplings were to be fitted to the energies of collinear orders. 9 runs were made, in cells of up to 26 atoms, of which 4 are left out, for moments that changed their sizes or directions. The k-meshes have 32 to 64 points. That leaves too few to fix the couplings, so there are no values. Spins that turn over or change size with their order don't follow a Heisenberg model.", "The remaining notes are on the crystal's structure and ground state.", "The magnetic order is undecided, since the lowest states are too close to rank with confidence.", "A distortion to a lower symmetry strains the crystal by up to 1.1% and shifts atoms by up to 0.07 Å, which is averaged out in the structure that is given.", "In r²SCAN, a gap as narrow as this crystal's is often half the real one, or less."]}, "run_times": {"this_calculation": ["r²SCAN single point, 3 runs (13 atoms, 4×4×4 k-mesh, spin-polarised): 40 to 95 s each on 4 vCPUs (AMD EPYC), summing to 3.8 min.", "r²SCAN single point, 9 runs (26 atoms, spin-polarised): from 25 s to 46 min (both of those: 36 k-points) on 16 vCPUs, summing to 53 min.", "Together these used 14 vCPU-hours."]}}